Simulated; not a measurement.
{"formula": "K6InTe4Cl", "space_group": "P6_3mc", "property": "electric field gradients and quadrupole couplings", "method": {"name": "r²SCAN+rVV10", "program": "dft", "known_error": "In our tests on 74 crystals, 83 quadrupole couplings of various elements lay typically 10% from the measured ones, and within 25% four times in five, though small ones can be far off."}, "notes": ["The gradients are for atoms at rest. Vzz is the tensor's principal value of largest size. A coupling is the size of eQVzz/h, for the isotope's tabulated quadrupole moment Q (Stone, IAEA, INDC(NDS)-0833, 2021). A site's number counts its element's sites in the structure's order.", "Spin–orbit coupling is left out, which can move the gradients at and beside In and Te. In our tests it moved some heavy elements' by next to nothing, and Bi's in Bi₂Se₃ by over half.", "The remaining notes are on the crystal's structure and ground state.", "The gap in r²SCAN+rVV10 is typically 20 to 30% too narrow, by our tests.", "With spin–orbit coupling a gap in r²SCAN+rVV10 is usually too narrow, so it needn't be nearer the real one than the gap without."], "caution": "The crystal's structure or ground state is in some doubt; see the notes after the results.", "structure": {"cell": {"a": 11.31, "c": 7.908}, "sites": [["K", "6c", 0.1244, 0.8756, 0], ["K", "6c", 0.4805, 0.5195, 0.2989], ["In", "2b", "1/3", "2/3", 0.6824], ["Te", "2b", "1/3", "2/3", 0.0361], ["Te", "6c", 0.1979, 0.8021, 0.5752], ["Cl", "2a", 0, 0, 0.2571]], "relaxed_in": "r²SCAN+rVV10", "starting_structure": "a measured one from the Crystallography Open Database"}, "values": {"sites": {"K1": {"Vzz_1e21_V_per_m2": 0.61, "asymmetry": 0.51, "isotope": "39K", "quadrupole_coupling_size_MHz": 0.89, "highest_NQR_line_MHz": 0.463}, "K2": {"Vzz_1e21_V_per_m2": 0.87, "asymmetry": 0.8, "isotope": "39K", "quadrupole_coupling_size_MHz": 1.28, "highest_NQR_line_MHz": 0.702}, "In": {"Vzz_1e21_V_per_m2": 0.47, "asymmetry": 0.0, "isotope": "115In", "quadrupole_coupling_size_MHz": 8.86, "highest_NQR_line_MHz": 1.48}, "Te1": {"Vzz_1e21_V_per_m2": 28.1, "asymmetry": 0.0}, "Te2": {"Vzz_1e21_V_per_m2": 31.3, "asymmetry": 0.2}, "Cl": {"Vzz_1e21_V_per_m2": -0.008, "asymmetry": 0.0, "Vzz_axis": "along c", "isotope": "35Cl", "quadrupole_coupling_size_MHz": 0.016, "highest_NQR_line_MHz": 0.008}}}, "ground_state": {"method": "r²SCAN+rVV10", "program": "dft", "energy_above_hull_meV_per_atom": 0, "magnetic_order": "none"}, "notes_on_the_results": {"notes": ["By Löwdin's projections, Cl's p orbital along the axis of Vzz holds 1.93 electrons, and the two across it 1.94 each on average. These counts move charge from anions to cations, so they compare only between sites with like neighbours, and to about 0.03 electron. In our tests an imbalance of under 0.2 electron followed the gradient poorly.", "The remaining notes are on the crystal's structure and ground state.", "The ground state's band edges weren't searched for again with spin–orbit coupling, so its gap with that may be too wide."]}, "run_times": {"this_property": ["r²SCAN+rVV10 single point with electric field gradients (24 atoms, 80 k-points): 27 s on 16 vCPUs (AMD EPYC).", "r²SCAN+rVV10 single point (24 atoms, 80 k-points): 40 s on 16 vCPUs (AMD EPYC).", "Together these used 18 vCPU-minutes."]}}